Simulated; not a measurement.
{"formula": "RhAl0.733Zn0.267", "space_group": "Pm-3m", "property": "random alloy", "of": {"alloy": "RhAl1-xZnx", "x": 0.267}, "method": {"name": "r²SCAN on a special quasirandom cell of 60 atoms, at 0 K and without the entropy of mixing", "program": "The DFT code, and icet 4.0 for the arrangement", "known_error": "We have no test on such alloys, and in our tests on eight alloys of two metals, the mixing energy missed the measured or fitted one by 17 meV per atom on average, and by 48 in Cu–Au."}, "notes": ["Neither end member was found to have moments, and the cell was calculated without spin.", "The distances are means over each shared site's 8 nearest atoms.", "The formation energy is relative to fcc Rh, fcc Al and hcp Zn.", "Our list of phases has no other structure of this formula, so none was compared."], "values": {"mixing_energy_meV_per_atom": -53.7, "interaction_parameter_eV_per_shared_site": -0.549, "formation_energy_eV_per_atom": -1.025, "density_g_per_cm3": 8.82, "volume_Å3_per_atom": 13.19, "volume_above_vegards_law_percent": -0.3, "mean_nearest_neighbour_distances_Å": {"Rh–Al": 2.57, "Rh–Zn": 2.59}}, "structure": {"cell": {"a": 2.977}, "sites": [["Rh", "1a", 0, 0, 0], [{"Al": 0.733, "Zn": 0.267}, "1b", 0.5, 0.5, 0.5]], "relaxed_in": "r²SCAN", "starting_structure": "one between the relaxed RhAl and RhZn, both begun in the structure of RhAl, which is a calculated one from the Materials Project"}, "ground_state": {"method": "r²SCAN", "program": "dft", "energy_above_hull_meV_per_atom": 1}, "notes_on_the_results": {"notes": ["Among measured and predicted phases the hull is of Rh4ZnAl3 (I4/mmm) and Rh3ZnAl2 (P4/mmm), and lies 55 meV per atom below the end members in this structure, from which the mixing energy is taken.", "The mixing energy takes the end members on the cell's own k-points, and would be −53.6 meV per atom with them on their usual meshes. In our tests on small cells of metals, the k-points left errors of up to 4 meV per atom in the mixing energy.", "The structure is the supercell's average, in RhAl's symmetry, and the atoms lie up to 0.05 Å from its sites. A learned potential took the relaxation's first steps, and DFT finished it."]}, "run_times": {"this_property": ["r²SCAN single point, 10 runs (2 atoms): from 2 s (2,048 k-points, light settings) to 24 s (4,200 k-points) on 4 vCPUs, summing to 86 s.", "r²SCAN single point (60 atoms, 140 k-points): 3.2 min on 16 vCPUs (AMD EPYC).", "r²SCAN relaxation, 4 runs (2 atoms): from 4 s to 9 s (both of those: 8,788 k-points, 4 steps) on 4 vCPUs, summing to 24 s.", "r²SCAN relaxation (60 atoms, 60 k-points, 4 steps): 2.5 min on 16 vCPUs (AMD EPYC).", "r²SCAN single point with band energies, 2 runs (2 atoms, 13×13×13 k-mesh, bands at 288 k-points): 3 to 5 s each on 4 vCPUs.", "The learned potential PET-MAD, first guess at the structure, which DFT may not use (2 atoms): 12 s on 4 vCPUs (AMD EPYC).", "The learned potential PET-MAD, relaxations of the shaken end members, with the choice of their supercell (60 atoms): 29 s on 4 vCPUs (AMD EPYC).", "icet and the learned potential PET-MAD, search for a special quasirandom structure, and its relaxation to start DFT from (60 atoms): 24 s on 4 vCPUs (AMD EPYC).", "Together these used 1.7 vCPU-hours.", "Its runs, timed or not, include those on its pure end members."]}}